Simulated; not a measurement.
{"material": "TaN on BP(110)", "family": "semiconductors under one contact", "design": {"semiconductor": "BP", "face": "(110)", "contact": "TaN"}, "name": "TaN on BP(110)", "semiconductor": "BP", "semiconductor_face": "(110)", "contact": "TaN", "contact_structure": "rock salt", "contact_space_group": "Fm-3m", "spin": "none, so any magnetic order is left out", "terminating_element": null, "segregated_element": null, "method": "Periodic cells of alternating semiconductor and contact, each with two interfaces and its own orientation of the contact, which takes the strain. The learned potential PET-MAD chose each cell's endings and arrangement. Our DFT code then relaxed all but the semiconductor's middle in r²SCAN (PAW, 480 eV). A barrier joins r²SCAN's Fermi level to the bulk's HSE06 band edges through the electrostatic potential in that middle, with spin–orbit coupling in the valence edge. It and the interface energy are means of the cell's two interfaces. The interface energy is against the bulk semiconductor and a bulk supercell of the strained contact that is free to distort, at the chemical potentials given, which are in the middle of any range that is left free, and against the pure element for any added atoms. That supercell has the area in which the cell was searched, and is at least 8 Å thick. The interface energy with no reservoir has each cell at the potentials that favour it least, of those that the two crystals allow. A relaxation has settled once its forces are under 0.12 eV/Å and the next step promises under 0.03 eV, or once they are under 0.35 eV/Å and two steps have gained under 0.03 eV.", "check_against_measurements": {"summary": "The calculated electron barriers were compared with 84 published values, for cleanly laid metals and a few silicides on 16 semiconductors, and their difference between two semiconductors under one contact was 0.42 eV off (root mean square), or 0.38 eV without two partly finished cases. Diamond, SiC, GaN and ZnO were then set aside, as their barriers had been 0.6 to 1.2 eV off in separate checks of changing the contact, and on the other eleven it was 0.30 eV off, against 0.58 eV for predicting none, with barriers that were 0.16 eV too low on average, and nearly 0.4 eV on ZnS, ZnTe and CdTe. The difference between two contacts on one III–V crystal was worse than predicting none, and so was that between two nitrides or other such compounds on Si or Ge. On Ge, counting a later comparison, six of the seven contacts that were calculated under 0.35 eV measure 0.49 to 0.60. The ordered alloys, InAs, GaSb, AlSb, AlP, BP, BAs, BeTe, CdSe, the polar faces of CdS, compound contacts on any of these but Si and Ge, hole barriers, interface energies and the effect of changing the face are unchecked.", "properties": {"electron barrier": {"bar": "missed, with an error in a change of 0.42 eV, against a bar of 0.40 and 1.50 for predicting no change, once two partly finished cases are counted", "least_change_taken_as_resolved": "0.45 eV"}}, "failed": {"a barrier's change between two contacts on one III–V crystal": "an error in a change of 0.22 eV, against a bar of 0.40 and 0.17 for predicting no change", "a barrier's change between two nitrides or other such compounds on Si or Ge": "an error in a change of 0.36 eV, against a bar of 0.40 and 0.26 for predicting no change"}}, "notes": ["with one cell, the barrier is that of the arrangement found, and another search could give a different one", "every interface is clean and at 0 K; the search lets the outer 3 to 4 Å of each crystal mix, which for a reactive metal can take up most or all of the contact, as that may be only 11 Å thick", "the search is short and can miss the lowest arrangement, and the barriers have no image lowering or band bending", "the k-mesh is shifted to leave out the zone's centre, so states at a band's very edge aren't sampled; a negative barrier means that the Fermi level lies in the band, and its size is rough", "VASP supplied the band edges' small steps from the k-mesh to the true extrema, and the spin–orbit shift"], "caution": "Some of these results are doubtful; see the notes after them.", "electron_barrier_eV": 1.58, "hole_barrier_eV": 0.37, "hse06_band_gap_eV": 1.95, "interface_energy_J_per_m2": 0.66, "interface_energy_with_no_reservoir_J_per_m2": 1.19, "values_are": "means over the cells", "cells_without_a_result": 0, "barrier_standard_error_eV": 0.14, "barrier_standard_error_is": "from the 0.14 eV by which such a contact's cells usually scatter", "chemical_potentials_against_the_elements_eV": {"B": -0.48, "P": -0.48, "Ta": -0.96, "N": -0.96}, "cells": [{"contact_face": "(110)", "contact_strains_percent": [3.1, 3.1], "area_angstrom2": 29.0, "formula": "B24N18P24Ta16", "electron_barrier_eV": 1.58, "hole_barrier_eV": 0.37, "interface_energy_J_per_m2": 0.66, "k_mesh": [6, 6, 1], "largest_force_eV_per_angstrom": 0.111, "relaxation_settled": true, "thickest_mixed_layer_angstrom": 0.0, "contact_atoms": 34, "contact_atoms_over_3.6_angstrom_from_the_semiconductors": 20, "structure_from_the_learned_potential": {"lattice_angstrom": [[3.205, 4.532, 0.0], [-3.205, 4.532, 0.0], [-1.618, -2.267, 32.634]], "species": ["Ta", "N", "N", "Ta", "N", "N", "Ta", "Ta", "Ta", "N", "N", "B", "B", "P", "P", "P", "P", "B", "B", "B", "P", "B", "P", "B", "P", "B", "P", "B", "P", "B", "P", "B", "P", "B", "P", "B", "P", "B", "P", "B", "P", "B", "P", "B", "P", "B", "P", "B", "P", "B", "P", "B", "B", "P", "P", "P", "P", "B", "B", "N", "N", "Ta", "Ta", "Ta", "N", "N", "Ta", "N", "N", "Ta", "N", "N", "Ta", "Ta", "N", "N", "Ta", "Ta", "N", "N", "Ta", "Ta"], "cartesian_positions_angstrom": [[-1.595, 4.114, -13.434], [1.609, 6.381, -13.348], [-1.595, 6.377, -13.3], [1.608, 4.092, -13.25], [-0.01, 8.427, -11.913], [0.024, 3.894, -11.912], [-0.023, 1.567, -11.762], [0.034, 6.096, -11.76], [-1.598, 3.983, -10.593], [1.608, 6.278, -10.376], [-1.597, 6.046, -10.304], [1.609, 2.276, -8.965], [1.609, 6.74, -8.877], [-0.0, 7.945, -8.746], [0.013, 3.412, -8.746], [-1.599, 5.669, -7.257], [1.605, 5.64, -7.238], [-0.002, 4.528, -7.184], [0.008, -0.003, -7.183], [1.606, 2.267, -5.632], [0.003, 7.934, -5.596], [-1.599, 2.269, -5.631], [0.003, 3.402, -5.596], [0.0, 0.0, -4.006], [-1.602, 5.665, -4.006], [0.0, 4.532, -4.006], [1.602, 5.665, -4.006], [1.602, 2.266, -2.403], [0.0, 7.931, -2.403], [1.602, 6.798, -2.403], [0.0, 3.399, -2.403], [3.205, 4.532, -0.801], [-1.602, 5.665, -0.801], [0.0, 4.532, -0.801], [1.602, 5.665, -0.801], [1.602, 2.266, 0.801], [0.0, 7.931, 0.801], [-1.602, 2.266, 0.801], [0.0, 3.399, 0.801], [0.0, 0.0, 2.403], [-1.602, 5.665, 2.403], [0.0, 4.532, 2.403], [1.602, 5.665, 2.403], [1.602, 2.266, 4.006], [0.0, 7.931, 4.006], [1.602, 6.798, 4.006], [0.0, 3.399, 4.006], [-0.004, -0.002, 5.632], [-1.605, 5.664, 5.595], [-0.002, 4.531, 5.632], [1.599, 5.666, 5.596], [-1.613, 2.257, 7.186], [1.604, 2.256, 7.184], [-0.004, 3.367, 7.239], [-0.004, 7.929, 7.256], [-1.613, 5.67, 8.747], [1.604, 5.668, 8.747], [-0.006, 4.466, 8.881], [-0.005, 0.001, 8.965], [-0.003, 8.306, 10.307], [-0.004, 4.006, 10.382], [-0.005, 6.244, 10.596], [-1.58, 3.822, 11.764], [1.57, 3.824, 11.765], [1.614, 6.152, 11.914], [-1.621, 6.155, 11.917], [-0.007, 1.82, 13.251], [-0.007, 8.638, 13.304], [-0.005, 4.11, 13.347], [-0.003, 6.377, 13.434], [-1.648, 6.052, 14.851], [1.638, 6.051, 14.853], [-1.616, 3.818, 14.791], [1.606, 3.819, 14.794], [-0.007, 8.652, 16.317], [-0.008, 4.11, 16.32], [-0.006, 6.354, 16.317], [-0.005, 1.833, 16.317], [-1.65, 6.054, 17.782], [1.635, 6.054, 17.782], [-1.62, 3.82, 17.841], [1.607, 3.82, 17.839]]}, "structure_relaxed_in_r2scan": {"lattice_angstrom": [[3.205, 4.532, 0.0], [-3.205, 4.532, 0.0], [-1.608, -2.271, 32.661]], "species": ["Ta", "N", "N", "Ta", "N", "N", "Ta", "Ta", "Ta", "N", "N", "B", "B", "P", "P", "P", "P", "B", "B", "B", "P", "B", "P", "B", "P", "B", "P", "B", "P", "B", "P", "B", "P", "B", "P", "B", "P", "B", "P", "B", "P", "B", "P", "B", "P", "B", "P", "B", "P", "B", "P", "B", "B", "P", "P", "P", "P", "B", "B", "N", "N", "Ta", "Ta", "Ta", "N", "N", "Ta", "N", "N", "Ta", "N", "N", "Ta", "Ta", "N", "N", "Ta", "Ta", "N", "N", "Ta", "Ta"], "cartesian_positions_angstrom": [[-1.601, 4.123, -13.528], [1.604, 6.468, -13.363], [-1.601, 6.379, -13.292], [1.603, 4.102, -13.187], [0.049, 8.443, -11.934], [-0.046, 3.911, -11.934], [-0.097, 1.543, -11.792], [0.099, 6.075, -11.792], [-1.601, 4.009, -10.562], [1.604, 6.259, -10.354], [-1.601, 6.038, -10.328], [1.603, 2.245, -8.982], [1.603, 6.739, -8.874], [-0.017, 7.938, -8.745], [0.019, 3.406, -8.745], [-1.602, 5.666, -7.257], [1.603, 5.643, -7.231], [-0.002, 4.532, -7.18], [0.004, -0.0, -7.18], [1.603, 2.268, -5.631], [-0.0, 7.932, -5.595], [-1.602, 2.269, -5.627], [0.001, 3.4, -5.595], [0.0, 0.0, -4.006], [-1.602, 5.665, -4.006], [0.0, 4.532, -4.006], [1.602, 5.665, -4.006], [1.602, 2.266, -2.403], [0.0, 7.931, -2.403], [1.602, 6.798, -2.403], [0.0, 3.399, -2.403], [3.205, 4.532, -0.801], [-1.602, 5.665, -0.801], [0.0, 4.532, -0.801], [1.602, 5.665, -0.801], [1.602, 2.266, 0.801], [0.0, 7.931, 0.801], [-1.602, 2.266, 0.801], [0.0, 3.399, 0.801], [0.0, 0.0, 2.403], [-1.602, 5.665, 2.403], [0.0, 4.532, 2.403], [1.602, 5.665, 2.403], [1.602, 2.266, 4.006], [0.0, 7.931, 4.006], [1.602, 6.798, 4.006], [0.0, 3.399, 4.006], [-0.001, 0.002, 5.63], [-1.603, 5.665, 5.595], [-0.001, 4.534, 5.627], [1.601, 5.665, 5.595], [-1.607, 2.264, 7.18], [1.604, 2.265, 7.18], [-0.002, 3.376, 7.231], [-0.002, 7.931, 7.255], [-1.624, 5.67, 8.744], [1.619, 5.67, 8.745], [-0.003, 4.471, 8.874], [-0.002, -0.024, 8.981], [-0.003, 8.301, 10.327], [-0.003, 3.99, 10.354], [-0.003, 6.272, 10.56], [-1.507, 3.806, 11.791], [1.501, 3.805, 11.791], [1.551, 6.174, 11.935], [-1.558, 6.173, 11.934], [-0.004, 1.832, 13.187], [-0.004, 8.64, 13.292], [-0.003, 4.199, 13.361], [-0.004, 6.385, 13.529], [-1.683, 6.052, 14.866], [1.675, 6.053, 14.867], [-1.595, 3.818, 14.796], [1.588, 3.818, 14.797], [-0.003, 8.665, 16.33], [-0.004, 4.117, 16.331], [-0.005, 6.368, 16.332], [-0.004, 1.856, 16.329], [-1.685, 6.053, 17.795], [1.677, 6.053, 17.795], [-1.597, 3.818, 17.864], [1.59, 3.818, 17.863]]}}], "notes_on_the_results": {"notes": ["at this strain the contact's ideal crystal is unstable, and distorts in the cell as it does in the bulk; the interface energy is rough, since a thin film needn't distort just as that bulk does, and each 0.03 eV an atom between them is worth about 0.3 J/m², or 43% of the interface energy", "at hole barriers under 0.37 eV the Fermi level is inside r²SCAN's own valence band, whose holes may hold the barrier up", "the search could add or remove atoms at the chemical potentials given, as if from a reservoir, and the interface energy includes what that gained; had the two crystals been their only source, with pure elements left over, the same cells would give 1.19 J/m², or less if those elements reacted in turn"]}, "run_times": ["structure search with the learned potential PET-MAD, 4 runs (82 to 192 atoms): 559 to 1,155 s each on 16 vCPUs (AMD EPYC).", "r²SCAN relaxation in our DFT code (82 atoms): 251 s on 16 vCPUs (Intel Xeon).", "r²SCAN single point in our DFT code (82 atoms): 101 s on 16 vCPUs (AMD EPYC).", "relaxation of the strained bulk contact with the learned potential PET-MAD (2 atoms): 26 s on 4 vCPUs (AMD EPYC).", "relaxations of a shaken bulk supercell with the learned potential PET-MAD (24 atoms): 19 s on 16 vCPUs (Intel Xeon).", "r²SCAN relaxation of a bulk supercell of the contact in our DFT code (24 atoms): 33 s on 16 vCPUs (Intel Xeon).", "r²SCAN single point of a bulk supercell of the contact in our DFT code, 2 runs (24 atoms): 43 to 74 s each on 16 vCPUs (Intel Xeon).", "r²SCAN single points of the bulk references in our DFT code (2 atoms): 4 s on 16 vCPUs (AMD EPYC)."]}